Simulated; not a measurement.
{"formula": "VCrB3", "space_group": "Cmcm", "property": "magnetic moments under pressure", "method": {"name": "r²SCAN, from cells of slightly less and more volume with the shape and atoms relaxed, at 0 K", "program": "dft", "known_error": "In our tests of r²SCAN on three strongly magnetic metals, the net moment's fall with pressure was within 12% of the measured one in two of them, but three times too small in YFe₂, and in 29 crystals whose d ln m/d ln V was 1 or more, another meta-GGA found no magnetic order in half, and typically differed by a factor of two in the rest."}, "notes": ["The remaining notes are on the crystal's structure and ground state.", "r²SCAN can give a metal moments that are too large, or that the real one lacks, and can choose the wrong order."], "structure": {"cell": {"a": 2.994, "b": 18.133, "c": 2.957}, "sites": [["V", "4c", 0, 0.0716, 0.25], ["Cr", "4c", 0, 0.7964, 0.25], ["B", "4c", 0, 0.3806, 0.25], ["B", "4c", 0, 0.4761, 0.25], ["B", "4c", 0, 0.672, 0.25]], "relaxed_in": "r²SCAN", "starting_structure": "a calculated one, made by putting other elements into a structure from the Materials Project or the Crystallography Open Database and relaxing it with the learned potential PET-OMat"}, "values": {"log_moment_slope_with_log_volume": 6.24, "hydrostatic_bulk_modulus_GPa": 255}, "ground_state": {"method": "r²SCAN", "program": "dft", "energy_above_hull_meV_per_atom": 0, "magnetic_order": "antiferromagnetic"}, "notes_on_the_results": {"notes": ["With 2% less and more volume (steps of 0.02 in ln V), and the shape and atoms relaxed, in the same magnetic order, the pressure changes by +5.38 and −4.83 GPa, which is a bulk modulus of 255 GPa. Each 1% of volume changes a by 0.45%, b by 0.28% and c by 0.28%.", "The integral of the spin density's size, which is 0.31 μB per atom, changes by −12.19% when squeezed and by +12.75% when stretched, so d ln m/d ln V is 6.24."]}, "run_times": {"this_property": ["r²SCAN relaxation in a fixed cell, 9 runs (20 atoms, 600 k-points, spin-polarised): from 41 s (3 steps) to 2.0 min (4 steps) on 16 vCPUs, summing to 11 min."]}}